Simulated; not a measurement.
{"series": "Binding of F⁻, to give La(III) with n × fluoride, at a net charge of +3 − n", "what_changes": "the number of ligands, n", "about": "These values are gathered from the members' own records, and the series may have further members that aren't given here. A pair of members is compared in the methods that have both. The methods disagree on it if two put it in opposite orders, each by more than any stated margin, and it's otherwise too close to tell if one is within that margin. Signs are counted likewise. A percentage is null where the mean size is within the margin. Agreement between methods doesn't show that they're right.", "quantities": [{"quantity": "log₁₀ K of binding, with 12 outer waters", "methods_and_checks": ["Single points in def2-TZVPD and SMD water, with any CCSD(T) in a local approximation (DLPNO) and near its basis limit, on B3LYP-D4's structures and vibrations of the lowest forms that a learned potential proposed, at 25 °C. Any CCSD(T) has ωB97M-V's outer waters. All methods share their arrangements, which scatter by about 6 kJ/mol a solute, so small differences between members may be chance. Against 553 binding constants that were measured, or follow from measured constants, ωB97M-V's values with 12 outer waters were 2.5 powers of ten off on average (50% of their mean size), with a mean error of +1.8. The other methods' average misses were: PBE0-D3(BJ) 3.3, r²SCAN-D4 2.9, CCSD(T) 2.5 (on 131). Between like-charged cases that differ only in the ion or the ligand, the 2741 changes were off by 67% of their measured mean size, and 92% of the 1754 of a power of ten or more had the right sign. Within one oxidation state, the 2708 changes were off by 67% of their measured mean size, and 92% of the 1736 of a power of ten or more had the right sign. The check of ωB97M-V, whose marks were 2 powers of ten, 50% and 85%, was missed."], "members": [{"member": "n = 1", "note": "[La(H₂O)₉]³⁺ + F⁻ ⇌ [LaF(H₂O)₈]²⁺ + H₂O.", "ωB97M-V": 2.8, "PBE0-D3(BJ)": 3.2, "r²SCAN-D4": 3.2}, {"member": "n = 2", "note": "[LaF(H₂O)₈]²⁺ + F⁻ ⇌ [LaF₂(H₂O)₆]⁺ + 2 H₂O.", "ωB97M-V": 0.2, "PBE0-D3(BJ)": 2.1, "r²SCAN-D4": 0.7}, {"member": "n = 3", "note": "[LaF₂(H₂O)₆]⁺ + F⁻ ⇌ [LaF₃(H₂O)₅] + H₂O.", "ωB97M-V": 2.5, "PBE0-D3(BJ)": 1.6, "r²SCAN-D4": 2.4}, {"member": "n = 4", "note": "[LaF₃(H₂O)₅] + F⁻ ⇌ [LaF₄(H₂O)₃]⁻ + 2 H₂O.", "ωB97M-V": -2.0, "PBE0-D3(BJ)": -1.0, "r²SCAN-D4": -2.0}, {"member": "n = 5", "note": "[LaF₄(H₂O)₃]⁻ + F⁻ ⇌ [LaF₅(H₂O)]²⁻ + 2 H₂O.", "ωB97M-V": -5.0, "PBE0-D3(BJ)": -3.3, "r²SCAN-D4": -5.6}, {"member": "n = 6", "note": "[LaF₅(H₂O)]²⁻ + F⁻ ⇌ [LaF₆(H₂O)]³⁻.", "ωB97M-V": -2.3, "PBE0-D3(BJ)": -4.1, "r²SCAN-D4": -2.4}], "agreement": {"margin": 0.5, "all methods": {"on_each_member's_sign": {"agree": 5, "disagree": 0, "too_close_to_tell": 1}, "on_each_pair's_order": {"agree": 11, "disagree": 1, "too_close_to_tell": 3}}, "PBE0-D3(BJ) against ωB97M-V": {"on_each_member's_sign": {"agree": 5, "disagree": 0, "too_close_to_tell": 1}, "on_each_pair's_order": {"agree": 11, "disagree": 1, "too_close_to_tell": 3}, "mean_difference": 0.383, "mean_absolute_difference_as_percent_of_the_mean_size": 52.0, "mean_absolute_difference_in_changes_between_members_as_percent_of_their_mean_size": 48.4}, "r²SCAN-D4 against ωB97M-V": {"on_each_member's_sign": {"agree": 5, "disagree": 0, "too_close_to_tell": 1}, "on_each_pair's_order": {"agree": 13, "disagree": 0, "too_close_to_tell": 2}, "mean_difference": 0.0167, "mean_absolute_difference_as_percent_of_the_mean_size": 11.5, "mean_absolute_difference_in_changes_between_members_as_percent_of_their_mean_size": 12.8}}}, {"quantity": "log₁₀ K of binding, with no outer waters", "methods_and_checks": ["Single points in def2-TZVPD and SMD water, with any CCSD(T) in a local approximation (DLPNO) and near its basis limit, on B3LYP-D4's structures and vibrations of the lowest forms that a learned potential proposed, at 25 °C. Each species' form was chosen by ωB97M-V, allowing for outer waters, and so needn't be its lowest without them, or in another method. Against 553 binding constants that were measured, or follow from measured constants, ωB97M-V's values with no outer waters were 9.3 powers of ten off on average (185% of their mean size), with a mean error of +9.3. The other methods' average misses were: PBE0-D3(BJ) 10.0, r²SCAN-D4 10.1, LC-ωPBE-D3(BJ) 10.4, CCSD(T) 9.1 (on 188). Between like-charged cases that differ only in the ion or the ligand, the 2741 changes were off by 121% of their measured mean size, and 93% of the 1754 of a power of ten or more had the right sign. Within one oxidation state, the 2708 changes were off by 120% of their measured mean size, and 93% of the 1736 of a power of ten or more had the right sign. The check of ωB97M-V, whose marks were 2 powers of ten, 50% and 85%, was missed."], "members": [{"member": "n = 1", "note": "[La(H₂O)₉]³⁺ + F⁻ ⇌ [LaF(H₂O)₈]²⁺ + H₂O.", "ωB97M-V": 14.3, "PBE0-D3(BJ)": 14.6, "r²SCAN-D4": 15.9, "LC-ωPBE-D3(BJ)": 13.4}, {"member": "n = 2", "note": "[LaF(H₂O)₈]²⁺ + F⁻ ⇌ [LaF₂(H₂O)₆]⁺ + 2 H₂O.", "ωB97M-V": 13.9, "PBE0-D3(BJ)": 14.6, "r²SCAN-D4": 14.4, "LC-ωPBE-D3(BJ)": 14.3}, {"member": "n = 3", "note": "[LaF₂(H₂O)₆]⁺ + F⁻ ⇌ [LaF₃(H₂O)₅] + H₂O.", "ωB97M-V": 9.3, "PBE0-D3(BJ)": 9.9, "r²SCAN-D4": 11.3, "LC-ωPBE-D3(BJ)": 8.6}, {"member": "n = 4", "note": "[LaF₃(H₂O)₅] + F⁻ ⇌ [LaF₄(H₂O)₃]⁻ + 2 H₂O.", "ωB97M-V": 11.2, "PBE0-D3(BJ)": 12.2, "r²SCAN-D4": 12.2, "LC-ωPBE-D3(BJ)": 11.5}, {"member": "n = 5", "note": "[LaF₄(H₂O)₃]⁻ + F⁻ ⇌ [LaF₅]²⁻ + 3 H₂O.", "ωB97M-V": 11.0, "PBE0-D3(BJ)": 11.3, "r²SCAN-D4": 10.1, "LC-ωPBE-D3(BJ)": 12.0}, {"member": "n = 6", "note": "[LaF₅]²⁻ + F⁻ ⇌ [LaF₆]³⁻.", "ωB97M-V": 5.1, "PBE0-D3(BJ)": 4.0, "r²SCAN-D4": 5.5, "LC-ωPBE-D3(BJ)": 3.9}], "agreement": {"margin": 0.5, "all methods": {"on_each_member's_sign": {"agree": 6, "disagree": 0}, "on_each_pair's_order": {"agree": 12, "disagree": 2, "too_close_to_tell": 1}}, "PBE0-D3(BJ) against ωB97M-V": {"on_each_member's_sign": {"agree": 6, "disagree": 0}, "on_each_pair's_order": {"agree": 13, "disagree": 0, "too_close_to_tell": 2}, "mean_difference": 0.3, "mean_absolute_difference_as_percent_of_the_mean_size": 6.2, "mean_absolute_difference_in_changes_between_members_as_percent_of_their_mean_size": 20.0}, "r²SCAN-D4 against ωB97M-V": {"on_each_member's_sign": {"agree": 6, "disagree": 0}, "on_each_pair's_order": {"agree": 12, "disagree": 1, "too_close_to_tell": 2}, "mean_difference": 0.767, "mean_absolute_difference_as_percent_of_the_mean_size": 9.9, "mean_absolute_difference_in_changes_between_members_as_percent_of_their_mean_size": 31.0}, "LC-ωPBE-D3(BJ) against ωB97M-V": {"on_each_member's_sign": {"agree": 6, "disagree": 0}, "on_each_pair's_order": {"agree": 13, "disagree": 0, "too_close_to_tell": 2}, "mean_difference": -0.183, "mean_absolute_difference_as_percent_of_the_mean_size": 6.9, "mean_absolute_difference_in_changes_between_members_as_percent_of_their_mean_size": 26.5}}}, {"quantity": "the product's shortest bond from the centre to that ligand, in Å", "methods_and_checks": ["B3LYP-D4 in C-PCM water, with no outer waters. Each species' form was chosen by ωB97M-V, allowing for outer waters, and so needn't be its lowest without them, or in another method."], "members": [{"member": "n = 1", "note": "In [LaF(H₂O)₈]²⁺.", "B3LYP-D4": 2.382}, {"member": "n = 2", "note": "In [LaF₂(H₂O)₆]⁺.", "B3LYP-D4": 2.308}, {"member": "n = 3", "note": "In [LaF₃(H₂O)₅].", "B3LYP-D4": 2.308}, {"member": "n = 4", "note": "In [LaF₄(H₂O)₃]⁻.", "B3LYP-D4": 2.314}, {"member": "n = 5", "note": "In [LaF₅]²⁻.", "B3LYP-D4": 2.338}, {"member": "n = 6", "note": "In [LaF₆]³⁻.", "B3LYP-D4": 2.395}]}]}